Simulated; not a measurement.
{"formula": "CaIr2Si2", "space_group": "I4/mmm", "property": "surface energy and work function", "of": {"face": "(1 0 1)", "termination": "half a plane of Ca, with Ir at 0.95 Å beneath it as cut"}, "method": {"name": "r²SCAN on a slab", "program": "dft", "known_error": "In our r²SCAN tests, work functions were 0.2 eV too low on average and up to 0.7 (37 faces of 16 crystals), and five elements' mean surface energies within 21% of measurement; compounds' are untested."}, "notes": ["The surface stress is rough: in our test on one face of a metal, it went from 0.8 to 1.9 N/m with the mesh and the thickness.", "The cut leaves half of one plane on each side, and a face that ends in a whole plane can have very different values.", "The cut breaks 18.2 Ca–Ir (3.22 Å), 18.2 Ca–Si (3.15 Å), 9.1 Ir–Ir (2.89 Å) and 9.1 Ir–Si (2.39 Å) bonds per nm², for the two new faces together.", "The slab is bare and stoichiometric. A learned potential (PET-OMat) chose its cut and starting positions, from which r²SCAN relaxed it. A reconstruction may have been missed, and no other thickness was tried.", "The values leave out spin–orbit coupling."], "structure": {"cell": {"a": 4.087, "c": 9.98}, "sites": [["Ca", "2a", 0, 0, 0], ["Ir", "4d", 0, 0.5, 0.25], ["Si", "4e", 0, 0, 0.3738]], "relaxed_in": "r²SCAN", "starting_structure": "a calculated one from the Open Quantum Materials Database", "slab": {"atoms": 40, "thickness_A": 15.1, "surface_cell": {"a": 5.77, "b": 8.16, "gamma": 110.6}}}, "values": {"surface_energy_J_per_m2": 1.98, "work_function_eV": 3.15, "tensile_surface_stress_averaged_over_directions_N_per_m": 0.9, "outer_atoms_move_out_from_slab_middle_A": {"Ca": -0.11}}, "ground_state": {"method": "r²SCAN", "program": "dft", "energy_above_hull_meV_per_atom": 0, "magnetic_order": "none"}, "notes_on_the_results": {"notes": ["Another cut of this face gives 1.99 J/m²."]}, "run_times": {"this_property": ["The learned potential PET-OMat, first guess at the structure, which DFT may not use (5 atoms): 7 s on 4 vCPUs (AMD EPYC).", "The learned potential PET-OMat, screening and relaxations of candidate slabs, 3 runs (at most 112 atoms): from 26 s (1 face) to 2.1 min (13 faces) on 16 vCPUs, summing to 3.1 min.", "r²SCAN relaxation in a fixed cell, 5 runs (cell with vacuum): from 26 s (15 atoms, 81 k-points, 5 steps) to 2.0 min (40 atoms, 35 k-points, 4 steps) on 16 vCPUs, summing to 5.3 min.", "r²SCAN single point, 4 runs: from 60 s to 1.8 min (both of those: 5 atoms, 2,548 k-points) on 4 vCPUs (Intel Xeon), summing to 5.9 min.", "r²SCAN single point, 6 runs: from 43 s (10 atoms, 1,300 k-points) to 2.6 min (40 atoms, 70 k-points, cell with vacuum) on 16 vCPUs (Intel Xeon), summing to 8.2 min.", "Together these used 4.8 vCPU-hours.", "These runs were for 5 cuts of its faces together."]}}